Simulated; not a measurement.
{"defect": "a vacancy of Al", "passivant": "3 H", "place": "1.8 Å into the amorphous Al₂O₃ from interface 1, amorphous InGaZnO₄ under amorphous Al₂O₃", "stack": "amorphous Al₂O₃ on amorphous InGaZnO₄", "series": ["H at one Al vacancy (at Al182, a vacancy of Al) in a stack of amorphous Al₂O₃ on amorphous InGaZnO₄, by the number of passivating atoms"], "model": "The clean cell has 270 atoms and is 11.0 × 11.0 Å in the plane. It repeats 14 Å of amorphous InGaZnO₄ and 11 Å of amorphous Al₂O₃, with no vacuum. The periodic stack has 14 Å of amorphous InGaZnO₄ and 11 Å of amorphous Al₂O₃, with two abrupt interfaces and no hydrogen. Both glasses were melted and quenched together, with walls to keep their cations from mixing, on the learned potential NEP89, and then annealed on the learned potential PET-MAD, while a restraint kept the layers from polarising along the normal. This one was chosen from 8 that r²SCAN relaxed, by their energies, gaps, built-in fields and odd coordinations. r²SCAN aged it by keeping whichever of 630 local disturbances lowered it, and relaxed its atoms and its period at a fixed area. The disorder of so small a cell leaves a built-in field of about 0.4 V/nm in the amorphous InGaZnO₄, in r²SCAN. It is one model of many possible local structures.", "method": "Plane-wave PAW DFT in our DFT code, with waves that fade out about a cutoff of 510 eV and end at 561, the one k-point (¼, ¼, ¼) and 0.01 eV of Gaussian smearing. The meta-GGA r²SCAN and the screened hybrid HSE06 each relaxed all the atoms, at a fixed lattice. The learned potential PET-MAD, which knows no charge, relaxed 118 starts of the bare defect and 116 with the passivant, and proposed their forms. Rough neutral single points, and then the relaxed states' orbitals, suggested which charges could be stable with the Fermi level between about 0.0 and 4.2 eV on HSE06's scale below. No charge past ±4 was tried, nor past ±2 in a cell that differs from the clean one only by an O atom or an added H. r²SCAN relaxed the likeliest forms, and any that were built by rule, with the charge +1, 0, −1, −2 or −3 when bare and +3, +2 or 0 with the passivant. In each charge that the bare defect or the passivated one held, it also relaxed any new form among the lowest two that another learned potential found from those forms and 32 or more distortions. For the bare and the passivated defect that search had two rounds, whose starts and forms are counted together, repeats included. The second had more and other distortions, and handed up to twice as many forms to r²SCAN. HSE06 relaxed the lowest of them, and further starts. Each charge's lowest state was then solved again with a free spin and a search for lower electronic states. A charge counts only if it stays at the defect, and its periodic images are removed by this study's own solution of Komsa and Pasquarello's model for layered dielectrics. The single points are only of the charges that HSE06 holds. So small a cell can't show a shallow level. A layer's band edges are calculated apart, in the same functional on a k-mesh, and lined up by the potential at its inner atoms. They are the bulk material's, and lack a thin layer's confinement, though a monolayer's are those of the lone sheet. A crystal's have r²SCAN's shift from spin–orbit coupling, which nothing else has, and a glass's lie in the tails of its bands. No energy has vibrations or temperature.", "known_errors": "Against 10 measured activation energies of H₂'s reaction with dangling bonds and of the H's loss, with zero-point terms, HSE06 was 0.35 eV off on average (16% of their size). That missed our marks, but beat predicting no change between like cases. The others' mean misses were: HISS 0.36 eV (17%), r²SCAN 0.39 eV (18%). At the Si and Ge of a channel, its barriers counted from H₂ in the gas were on average 0.33 eV too low (21%), and its energies to free an H atom 0.48 eV too high (18%). Some of the measured barriers count from H₂ dissolved in the oxide, which could move that first error by 0.1 eV (6%) either way. Those are all in Si, SiGe, SiC or SiO₂, and no other material's, passivant's or step's energy was checked. r²SCAN's anharmonic X–H stretches were on average 2.6% from 12 measured ones, some of them on free surfaces. That failed our check, as it did no better between like cases than predicting no change. Against 10 measured levels of dangling bonds at Si and SiC under SiO₂, HSE06 was 0.58 eV off on average (28% of the gap). That failed our check, as it did no better between like cases than predicting no change. On Si its +1/0 levels were on average 0.31 eV too low (28%), and its 0/−1 levels 0.13 eV too high (12%). On SiC those of a C adatom over a second-layer C, which may not be the measured centre, were 2.01 eV too high (62%). Against 46 measured levels of main-group defects in bulk crystals, placed in the middle of such stacks' channels, HSE06 gave a value for 43, and was 0.13 eV off on average (7% of the gap). That missed our marks, but beat predicting no change between like cases. Against 24 measured levels of transition metals placed likewise, HSE06 was 0.18 eV off on average (13% of the gap). That passed our check. Against 9 measured levels in insulators, which are less surely assigned, HSE06 gave a value for 7, and was 0.54 eV off on average (8% of the insulator's calculated gap), mostly too low. That missed our marks, but beat predicting no change between like cases. Against 36 measured valence offsets at insulators, HSE06 was 0.73 eV off on average (36% of their size), mostly too low. That missed our marks, but beat predicting no change between like cases. HSE06's isotropic hyperfine couplings were a median of 22% from 9 measured ones. That missed our marks, but beat predicting no change between like cases. This stack's HSE06 barrier for holes from amorphous InGaZnO₄ into amorphous Al₂O₃, as a mean over its interfaces, is 1.21 eV (127%) under one laboratory's measurement, and has the opposite sign, so which side's band edge is the higher is probably wrong here. A 4×4 k-mesh moved r²SCAN's formation energies of seven defects by up to 0.03 eV (about 1%) in a stack on Si that is 12 Å wide, and a Si vacancy's by 0.18 eV (about 5%) in one of 11 Å. The search for forms had one round unless the method says two, and it can miss a lower one, above all in a glass. After one round, a harder search put some charge over 0.1 eV lower in r²SCAN in 18 of 70 random defects, by 0.55 eV on average (19% of those formation energies) and up to 1.3. After two, a third round did so in 8 of 50 others, by 0.47 eV on average (23% of those formation energies) and up to 1.0. A state with fewer than two unpaired electrons had our DFT code's light search for lower electronic states, and its standard one lowered none of 180 such states. In 139 defects, VASP's r²SCAN levels on the same structures differed by 0.02 eV on average (0.8% of the first layer's HSE06 gap). In 73 cases drawn at random, a wider search from another seed found a passivated form over 0.1 eV lower in r²SCAN for 21, by up to 3.44 eV (74% of its binding energy). In 69 cases, VASP's r²SCAN binding energy on the same structures differed by 0.03 eV on average (0.5%).", "notes": ["The lone interstitial: In HSE06's charge +1 it brings the new bonds Ga9–O96, In21–O72, In39–O117 and O251–H271.", "In HSE06 the valence band of amorphous Al₂O₃ reaches into the gap of amorphous InGaZnO₄, to 0.32 eV, so a level or a Fermi level under that lies in that band.", "Bare: In HSE06 these atoms have left their sites in the clean stack, by up to 2.7 Å: in charge −2 and −3, Ga14. The energies and levels of such a charge include that rearrangement.", "Bare: In charge 0 and −2 the atoms ended in different forms in HSE06 and r²SCAN, so part of their difference is one of structure.", "Bare: The defect may have further levels in its own layer's wider gap, since a charge whose orbital lies in the bands of amorphous InGaZnO₄ can't be kept on it here.", "Bare: A level within about 1 eV of an edge of amorphous Al₂O₃ may be that of a carrier which the glass traps by itself, beside the defect.", "With the passivant: Other charges were tried only in r²SCAN, which gave none that HSE06 took up. This cell can't show a shallow level.", "With the passivant: The defect may have further levels in its own layer's wider gap, since a charge whose orbital lies in the bands of amorphous InGaZnO₄ can't be kept on it here."], "conventions": "Edges, levels and orbitals count from each functional's own valence edge of amorphous InGaZnO₄, where that layer comes nearest to the bare defect, though a lone interstitial inside that layer counts from the edge at its own place. A built-in field makes that edge vary with depth, which moves any energy that changes the charge. A binding energy is what it takes to remove the passivant, and a reaction energy is negative where passivation gives energy off. An energy at an edge or at mid-gap has the Fermi level there in amorphous InGaZnO₄, and each defect in its lowest held charge. Atoms keep their numbers in the clean stack, added ones follow those, and z runs across the layers. Each near atom is at its periodic image nearest the defect, so a bond may cross the cell's edge. An IAO charge is an atom's charge in our DFT code's intrinsic atomic orbitals.", "band_edges_eV": {"HSE06": {"amorphous InGaZnO₄": {"valence": 0.0, "conduction": 2.62}, "amorphous Al₂O₃": {"valence": 0.32, "conduction": 5.76}}, "HISS": {"amorphous InGaZnO₄": {"valence": 0.0, "conduction": 3.55}, "amorphous Al₂O₃": {"valence": 0.26, "conduction": 6.76}}, "TASK": {"amorphous InGaZnO₄": {"valence": 0.0, "conduction": 2.47}, "amorphous Al₂O₃": {"valence": 0.22, "conduction": 6.34}}, "r²SCAN": {"amorphous InGaZnO₄": {"valence": 0.0, "conduction": 1.51}, "amorphous Al₂O₃": {"valence": 0.29, "conduction": 4.67}}}, "binding_energy_eV": {"against 3 free H atoms": {"with both in charge 0": {"HSE06": 15.37, "HISS": 15.76, "r²SCAN": 15.38}, "at the valence edge": {"HSE06": 15.37, "HISS": 15.76, "r²SCAN": 15.38}, "at mid-gap": {"HSE06": 14.81, "HISS": 15.24, "r²SCAN": 13.86}, "at the conduction edge": {"HSE06": 10.87, "HISS": 10.02, "r²SCAN": 11.59}}, "against 3 separate atoms of interstitial H, as found at one place 5.2 Å into the amorphous Al₂O₃": {"at the valence edge, where HSE06 gives that the charge +1": {"r²SCAN": 2.54}}}, "reaction_energy_at_mid-gap_eV": {"exchanging atoms with H₂ molecules": {"HSE06": -8.01, "HISS": -8.46, "r²SCAN": -6.85}}, "effect on the gap of amorphous InGaZnO₄": {"bare, it has a deep level in the gap; with the passivant, it is neutral across the gap": ["HSE06", "HISS", "r²SCAN"]}, "lowest_held_charges_as_the_Fermi_level_rises_through_that_gap": {"bare": {"HSE06": ["0", "−1", "−3"], "HISS": ["0", "−1", "−3"], "TASK": ["0", "−1", "−3"], "r²SCAN": ["0", "−1", "−3"]}, "passivated": {"HISS": ["0"], "r²SCAN": ["0"]}}, "charge_transition_levels_eV": {"bare": {"0/−1": {"HSE06": 0.77, "HISS": 1.26, "TASK": 0.0, "r²SCAN": 0.1}, "−1/−2, which are never the lowest together in HSE06": {"HSE06": 1.58, "HISS": 2.14, "TASK": 0.33, "r²SCAN": 0.73}, "−1/−3": {"HSE06": 1.3, "HISS": 1.83, "TASK": 0.16, "r²SCAN": 0.32}, "−2/−3, which are never the lowest together in HSE06": {"HSE06": 1.02, "HISS": 1.53, "TASK": -0.02, "r²SCAN": -0.09}}, "passivated": "No deep level was found."}, "agreement_of_the_functionals": {"spread_of_the_binding_energy_at_mid-gap": "1.38 eV, or 9% of HSE06's binding energy", "all_give_the_reaction_with_the_elements_one_sign": true, "all_give_one_effect_on_the_gap": true}, "bare_at_mid-gap_in_HSE06": [{"charge": "−3", "net_spin_moment_mu_B": 0, "atoms": [{"atom": "O113", "bonds_angstrom": {"Al169": 1.758, "Al146": 1.814, "Ga14": 1.891}, "bond_angles_degrees": [94.6, 123.4, 125.7], "iao_charge": -0.86, "iao_charge_in_the_clean_stack": -0.9}, {"atom": "O210", "bonds_angstrom": {"Al171": 1.795, "Al154": 1.811, "Al156": 1.896}, "bond_angles_degrees": [94.8, 97.4, 100.4], "iao_charge": -0.92, "iao_charge_in_the_clean_stack": -0.86}, {"atom": "O62", "bonds_angstrom": {"Al192": 1.832, "Al179": 1.837, "Ga14": 1.842}, "bond_angles_degrees": [116.0, 121.8, 122.2], "iao_charge": -0.82, "iao_charge_in_the_clean_stack": -0.89}, {"atom": "O115", "bonds_angstrom": {"Al157": 1.773, "Al146": 1.828, "Ga14": 1.897}, "bond_angles_degrees": [93.9, 108.4, 156.3], "iao_charge": -0.84, "iao_charge_in_the_clean_stack": -0.89}, {"atom": "Ga10", "bonds_angstrom": {"O104": 1.874, "O132": 1.877, "O81": 1.916, "O74": 2.077, "O263": 2.149}, "iao_charge": 0.97, "iao_charge_in_the_clean_stack": 0.95}, {"atom": "O129", "bonds_angstrom": {"Ga13": 1.871, "Zn53": 1.996, "Zn60": 2.004}, "bond_angles_degrees": [91.9, 95.3, 164.2], "iao_charge": -1.1, "iao_charge_in_the_clean_stack": -1.01}, {"atom": "Ga14", "bonds_angstrom": {"O62": 1.842, "O84": 1.863, "O113": 1.891, "O115": 1.897}, "bond_angles_degrees": [80.7, 93.1, 105.6, 109.7, 118.9, 144.5], "iao_charge": 1.18, "iao_charge_in_the_clean_stack": 1.07}, {"atom": "O138", "bonds_angstrom": {"Ga3": 1.903, "In38": 2.104, "Zn44": 2.109, "Zn59": 2.237}, "bond_angles_degrees": [91.2, 93.8, 99.6, 106.0, 119.3, 141.7], "iao_charge": -0.97, "iao_charge_in_the_clean_stack": -0.88}], "distances_across_the_defect_angstrom": {"O113–O115": 2.45, "O210–O62": 2.86, "O113–O210": 3.18, "O62–O115": 3.22, "O210–O115": 3.54, "O113–O62": 3.55}, "new_bonds_angstrom": {"Ga10–O74": 2.08, "Ga11–O264": 2.04, "Ga14–O62": 1.84, "Ga14–O113": 1.89, "Ga14–O115": 1.9, "In37–O218": 2.3, "In39–O117": 2.12, "Zn59–O138": 2.24}, "broken_bonds_angstrom": {"Ga10–O129": 2.79, "Ga14–O138": 4.38, "Ga14–O260": 3.01, "Ga14–O264": 4.4, "In22–O65": 3.16, "In25–O117": 2.73, "In37–O100": 3.03, "In39–O72": 3.22, "Zn41–O81": 2.51}, "largest_move_of_a_host_atom_angstrom": {"within 5 Å": 2.69, "beyond": 0.77}, "included_correction_for_periodic_images_eV": 0.43}], "passivated_in_HSE06": [{"charge": "0", "net_spin_moment_mu_B": 0, "atoms": [{"atom": "H271", "bonds_angstrom": {"O84": 0.977}, "iao_charge": 0.38}, {"atom": "H272", "bonds_angstrom": {"O210": 0.973}, "iao_charge": 0.4}, {"atom": "H273", "bonds_angstrom": {"O62": 0.961}, "iao_charge": 0.39}, {"atom": "O113", "bonds_angstrom": {"Al169": 1.733, "Al146": 1.742}, "bond_angles_degrees": [115.8], "iao_charge": -0.96, "iao_charge_in_the_clean_stack": -0.9}, {"atom": "O210", "bonds_angstrom": {"H272": 0.973, "Al171": 1.869, "Al154": 1.93, "Al156": 2.114}, "bond_angles_degrees": [88.8, 97.3, 97.8, 114.1, 118.4, 132.4], "iao_charge": -0.74, "iao_charge_in_the_clean_stack": -0.86}, {"atom": "O62", "bonds_angstrom": {"H273": 0.961, "Al179": 1.837, "Al192": 1.84}, "bond_angles_degrees": [114.1, 116.4, 129.5], "iao_charge": -0.76, "iao_charge_in_the_clean_stack": -0.89}, {"atom": "O115", "bonds_angstrom": {"Al157": 1.761, "Al146": 1.81, "Ga14": 1.918}, "bond_angles_degrees": [92.9, 109.5, 156.3], "iao_charge": -0.86, "iao_charge_in_the_clean_stack": -0.89}, {"atom": "Ga7", "bonds_angstrom": {"O225": 1.838, "O102": 1.898, "O119": 1.945, "O117": 1.978, "O83": 2.052}, "iao_charge": 1.13, "iao_charge_in_the_clean_stack": 1.17}], "distances_across_the_defect_angstrom": {"O113–O115": 2.6, "O210–O62": 2.75, "O113–O210": 2.98, "O113–O62": 3.4, "O62–O115": 3.55, "O210–O115": 3.8}, "new_bonds_angstrom": {"Ga7–O83": 2.05, "Ga7–O117": 1.98, "Ga8–O130": 2.22, "Ga14–O115": 1.92, "O62–H273": 0.96, "O84–H271": 0.98, "O210–H272": 0.97}, "broken_bonds_angstrom": {"Ga7–O84": 3.48, "Ga14–O138": 3.04, "In31–O117": 2.6}, "largest_move_of_a_host_atom_angstrom": {"within 5 Å": 1.29, "beyond": 0.28}, "included_correction_for_periodic_images_eV": 0.0, "near_atoms_angstrom": {"H273": [-0.69, -0.47, -0.26], "H272": [0.57, -0.43, 1.32], "O113": [1.34, 0.87, -0.06], "H271": [0.19, 0.83, -1.61], "O62": [-1.43, -1.07, -0.4], "O210": [0.28, -1.26, 1.74], "O115": [-0.74, 2.24, 0.67], "O84": [-0.59, 1.09, -2.13], "Al146": [1.03, 2.51, 0.42], "Ga14": [-1.62, 2.11, -1.03], "O134": [0.64, -2.73, -0.64], "O98": [-2.08, -0.06, 2.0], "Al169": [2.81, 0.61, -0.94], "Al179": [-1.05, -2.5, -1.49], "Al192": [-2.99, -0.67, 0.5], "O260": [-2.99, 1.14, -0.07], "Al157": [-2.19, 1.78, 1.56], "Al154": [-1.46, -1.98, 2.13], "Al171": [1.09, -2.86, 1.2], "O225": [0.75, 3.58, -0.98], "Zn59": [-1.32, -0.13, -3.57], "O196": [0.23, 0.39, 3.91], "Al156": [0.75, -1.39, 3.8], "O119": [3.0, 1.92, -2.15], "O239": [2.4, -0.68, 3.5], "Ga7": [1.9, 3.51, -2.41], "O102": [1.19, 3.06, -4.11], "O83": [3.65, 4.31, -1.71], "O117": [1.5, 5.42, -2.72]}}], "hydrogen's_vibrations_in_r²SCAN": {"charge": "0", "stretches_with_only_that_bond's_atoms_moving_per_cm": [{"bond": "O62–H273", "length_angstrom": 0.965, "with_H": {"harmonic": 3722, "anharmonic_fundamental": 3527}, "with_D": {"harmonic": 2709, "anharmonic_fundamental": 2606}}], "harmonic_modes_of_its_H_with_all_other_atoms_held_per_cm": [532, 816, 881, 948, 1015, 1049, 3310, 3395, 3613], "their_zero_point_energy_eV": {"H": 0.965, "D": 0.682}}, "higher_forms_with_the_passivant": {"charge 0": {"HSE06": [{"eV_higher": 0.09, "net_spin_moment_mu_B": 0, "new_bonds_angstrom": {"Ga7–O83": 2.09, "Ga7–O117": 1.97, "Ga14–O115": 1.9, "O62–H273": 0.98, "O84–H271": 0.96, "O113–H272": 0.98, "Al146–O213": 2.21}, "broken_bonds_angstrom": {"Ga7–O84": 3.42, "Ga14–O138": 3.14, "In31–O117": 2.7}}], "r²SCAN": [{"eV_higher": 0.11, "net_spin_moment_mu_B": 0, "new_bonds_angstrom": {"Ga7–O83": 2.05, "Ga7–O117": 1.98, "Ga8–O130": 2.16, "Ga14–O115": 1.98, "O62–H273": 1.02, "O113–H271": 1.03, "O210–H272": 0.96}, "broken_bonds_angstrom": {"Ga7–O84": 3.69, "Ga14–O138": 2.94}}, {"eV_higher": 0.79, "net_spin_moment_mu_B": 0, "new_bonds_angstrom": {"Ga14–O115": 1.95, "In39–O117": 2.34, "O62–H273": 0.97, "O113–H272": 0.98, "O210–H271": 0.97}, "broken_bonds_angstrom": {"Ga14–O138": 2.94, "In39–O72": 3.09}}, {"eV_higher": 0.83, "net_spin_moment_mu_B": 0, "new_bonds_angstrom": {"Ga14–O115": 1.96, "In39–O117": 2.32, "Zn59–O138": 2.27, "O62–H273": 0.96, "O113–H271": 0.99, "O210–H272": 0.96}, "broken_bonds_angstrom": {"Ga14–O138": 2.88, "In39–O72": 3.11}}, {"eV_higher": 1.12, "net_spin_moment_mu_B": 0, "new_bonds_angstrom": {"O62–H272": 0.97, "O115–H273": 0.98, "Al146–O213": 2.2, "O210–H271": 0.99}}, {"eV_higher": 1.75, "net_spin_moment_mu_B": 0, "new_bonds_angstrom": {"Ga7–O83": 2.11, "Ga7–O117": 1.95, "Ga8–O130": 2.18, "Ga11–O264": 2.19, "Ga14–O62": 1.82, "Ga14–O113": 1.9, "Ga14–O115": 1.97, "Zn59–O138": 2.25, "O84–H273": 0.98, "O115–H272": 0.99, "Al146–O213": 1.98, "O210–H271": 0.97}, "broken_bonds_angstrom": {"Ga7–O84": 3.21, "Ga14–O138": 4.2, "Ga14–O260": 2.98, "Ga14–O264": 4.23, "In31–O117": 2.7, "Al168–O250": 2.55}}, {"eV_higher": 1.85, "net_spin_moment_mu_B": 0, "new_bonds_angstrom": {"Ga14–O62": 1.87, "Ga14–O113": 1.86, "Ga14–O134": 2.07, "Ga14–O210": 1.84, "In25–O264": 2.23, "In39–O117": 2.28, "Zn59–O138": 1.99, "O84–H272": 0.98, "O115–H271": 0.98, "O134–H273": 1.01, "Al146–O213": 2.21, "Al179–O266": 1.8}, "broken_bonds_angstrom": {"Ga14–O84": 2.9, "Ga14–O138": 5.21, "Ga14–O260": 3.67, "Ga14–O264": 5.25, "In25–O229": 3.47, "In31–O117": 2.76, "In39–O72": 3.12, "Zn59–O266": 2.7, "O82–Al171": 2.39, "O106–Al179": 2.87, "O134–Al179": 3.48}}, {"eV_higher": 2.63, "net_spin_moment_mu_B": 0, "new_bonds_angstrom": {"Ga7–O117": 2.03, "Ga11–O264": 2.16, "Ga14–O62": 1.86, "Ga14–O115": 2.04, "Zn59–O138": 2.21, "O113–H271": 0.98, "O115–H273": 1.01, "Al146–O213": 1.94, "O210–H272": 0.96}, "broken_bonds_angstrom": {"Ga14–O138": 3.37, "Ga14–O264": 3.43, "In31–O117": 3.22}}]}}, "charges_tried_and_not_held_with_the_passivant": {"r²SCAN": {"+3": "the charge or a change of bonds went elsewhere in the stack"}}, "run_times": ["r²SCAN relaxation in our DFT code, 34 runs (270 to 271 atoms): 71 to 609 s each on 16 vCPUs (AMD EPYC).", "search of the defect's forms with the learned potential PET-MAD, 6 runs (269 to 272 atoms): 305 to 1,014 s each on 16 vCPUs (AMD EPYC, Intel Xeon).", "r²SCAN single point with a search for lower states in our DFT code, 5 runs (270 to 271 atoms): 123 to 155 s each on 16 vCPUs (AMD EPYC).", "r²SCAN rough single points on the proposed forms in our DFT code, 19 runs (269 to 272 atoms): 53 to 244 s each on 16 vCPUs (AMD EPYC, AMD EPYC 9755, Intel Xeon, Intel Xeon 6975P-C).", "r²SCAN relaxation in our DFT code, 52 runs (269 to 272 atoms): 12 to 58 s each on one H100.", "relaxations with a learned potential, and not DFT, 15 runs (269 to 272 atoms): 5 to 16 s each on one shared H100.", "r²SCAN single point with a search for lower states in our DFT code, 6 runs (269 to 272 atoms): 13 to 39 s each on one H100.", "HSE06 relaxation in our DFT code, 2 runs (270 to 271 atoms): 19 to 29 s each on one H200.", "HSE06 single point with a search for lower states in our DFT code (270 atoms): 35 s on one H200.", "HSE06 relaxation in our DFT code, 10 runs (269 to 272 atoms): 19 to 75 s each on one H100.", "HSE06 single point with a search for lower states in our DFT code, 6 runs (269 to 272 atoms): 37 to 55 s each on one H100.", "HISS single point with a search for lower states in our DFT code, 6 runs (269 to 272 atoms): 51 to 92 s each on one H100.", "TASK single point with a search for lower states in our DFT code, 4 runs (269 atoms): 13 to 20 s each on one H100.", "TASK single point with a search for lower states in our DFT code (270 atoms): 129 s on 16 vCPUs (AMD EPYC).", "r²SCAN displacements of hydrogen in our DFT code (272 atoms): 1,345 s on 16 vCPUs (Intel Xeon 6975P-C).", "HSE06 relaxation in our DFT code (271 atoms): 598 s on 16 vCPUs (AMD EPYC).", "HSE06 relaxation in our DFT code (271 atoms): 389 s on 32 vCPUs (AMD EPYC).", "HSE06 single point with a search for lower states in our DFT code, 2 runs (271 atoms): 563 to 644 s each on 32 vCPUs (AMD EPYC)."]}